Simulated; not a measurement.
{"title": "On NiCl₂(10-14) with one added NiCl₂ unit, one Ni atom takes 2 I in exchange for the surface's halide", "sort": "ligand exchange", "process": "A model of a step in thermal atomic layer etching. Materials and reagents are varied systematically, so this pair needn't be a known or workable etch.", "surface": "NiCl₂(10-14) with one added NiCl₂ unit. The reacting atom is the added Ni. As prepared it has 4 Cl as neighbours, of which 1 Cl is terminal. But the starting surface here is a rebuilt form that a search found, 0.07 eV below the prepared one in r²SCAN+rVV10, in which the Ni atom has moved 2.9 Å and has 4 Cl as neighbours.", "notation": "Each energy is that of its equation's right side less the left, so it's negative where energy is released. What isn't in square brackets is a gas.", "series": [{"series": "On chlorides, heavier halides and chlorinated surfaces, a metal atom takes 2 I in exchange for the surface's halide", "what_changes": "the surface", "here": "NiCl₂(10-14) with one added NiCl₂ unit"}, {"series": "On NiCl₂(10-14) with one added NiCl₂ unit, one Ni atom takes 2 of an anionic ligand in exchange for the surface's halide", "what_changes": "the ligand", "here": "I"}, {"series": "On NiCl₂(10-14) with one added NiCl₂ unit, one Ni atom takes one I after another", "what_changes": "their number", "here": 2}, {"series": "On chlorides, heavier halides and chlorinated surfaces, a metal atom takes as many I as its valence", "what_changes": "the surface", "here": "NiCl₂(10-14) with one added NiCl₂ unit"}], "method": {"slab": "The slab was cut from the crystal, at r²SCAN+rVV10's lattice, as a stoichiometric and nonpolar one whose ending the learned potential PET-MAD chose. Both its sides were relaxed in r²SCAN+rVV10 before its lowest atoms were held. One formula unit was then put on top, in the lowest place that the potential found, as a model of a rough surface. Its ions start in high spin, all parallel. The searches for lower electronic states keep that order, and no Hubbard U is used. For this record DFT relaxed all but the 18 held atoms of the slab's 75 (Ni₂₅Cl₅₀), in a periodic cell of 12.48 by 12.48 Å at 112° (1.44 nm²) that is 30 Å high.", "dft": "Plane-wave PAW DFT in our DFT code, with a cutoff of 570 eV (around which the plane waves fade out), the Γ point alone, Gaussian smearing of 0.02 eV and a dipole correction. Each gas is one molecule in a box, at the same cutoff. Structures were converged on r²SCAN+rVV10's own forces, to 0.03 eV/Å unless a doubt says otherwise, by our optimiser, in which a learned potential only chooses the next point. Each energy is then a single point with a search for lower electronic states, magnetic ones included. The values in HSE06-D3(BJ), rev-vdW-DF2, RPBE and ωB97M-V are such single points on r²SCAN+rVV10's structures, and not those methods' own minima or saddles. RPBE has no dispersion term, so can put a state that dispersion binds, as it does a large adsorbed molecule, far too high.", "search": "Each changed surface was searched with the potential PET-MAD-S 1.6, learned from r²SCAN without spin, with D3(BJ) added, in 144 to 480 relaxations from random starts, short hot dynamics, ligands placed anew and hops of anions. That potential was shown Mg in place of Ni, and Zn for the reacting atom. The lowest forms were then annealed and ranked again by a second learned potential, for further starts. Only forms in which every ligand is whole and bonded to the reacting atom, and no other metal atom has moved by over 1.6 Å, were counted. Those counts include a deeper search, from new starts and with more moves of anions, for the surface with 2 I on its Ni atom and 2 Cl fewer and the surface without its Ni atom and 2 Cl. The vacancy was also searched without the limit on moves, which gained 0.1 eV at most. More starts were then made from these states' forms and their relatives' (with other ligands, or more or fewer, on this slab or a like one), and most were first relaxed and ranked with a second learned potential. Such a start led DFT to the given form of [the starting surface]. This record's counts and times leave out that ranking, and the starts that weren't kept. Molecules' shapes and spins were searched with the learned potential OrbMol-v2. DFT relaxed the lowest one or few of each, and its own lowest is given. A lower form may exist.", "crystal": "The bulk crystal is NiCl₂ in the space group R-3m, relaxed in r²SCAN+rVV10, with a 7×7×7 mesh of k-points. It starts as a ferromagnet, and its largest moment in μB ends at 1.7 in HSE06-D3(BJ), 1.5 in RPBE, 1.4 in rev-vdW-DF2, 1.6 in r²SCAN+rVV10 and 1.7 in ωB97M-V."}, "known_errors": ["This sort missed our check against the temperatures at which chlorosilanes and TiCl₄ begin to etch fluoride powders, which tests only an order. Over 17 cases, the energy of an atom's whole removal from one flat face in r²SCAN+rVV10 put 28 of 38 like pairs (74%) in the measured order, where the mark was 75% and chance gives 50%. Those cases rest on seven slabs, and no other ligand or sort of surface was tested.", "A search with twice the effort and another seed led DFT to a form of one of the changed surfaces over 0.1 eV lower in 11 of 46 repeated cases (by up to 1.33 eV). Those repeats were made without any deeper search. On halides, slabs with 1.5 to 2.1 times the atoms changed 12 cases' energies by 0.076 eV on average (2.1% of their mean size), and by at most 0.22. VASP, on the same structures and where it found the same total moments, changed 26 cases' energies by 0.035 eV on average (1.3% of their mean size), and by at most 0.18. A finer k-mesh changed 24 cases' energies by 0.007 eV on average (0.2% of their mean size), and by at most 0.08.", "With two or more ligands on the atom, one search alone can miss a far lower form. ", "Molecules and crystals passed our check of the changes between like cases, against measured or tabulated enthalpies, which include the vibrations that these energies lack. r²SCAN+rVV10's mean errors, with their shares of the enthalpies' mean size, were 0.17 eV (5%) for 19 sublimations of halides, 0.10 eV (9%) for 13 gaseous dimers and adducts, 0.31 eV (33%) for 9 gas reactions that each exchange two to four F for Cl (half of it from InF₃ alone) and 0.33 eV (35%) for 4 reactions that form gaseous acetylacetonates. In the first two groups its values mostly lie above the enthalpies. On r²SCAN+rVV10's structures the four shares were 4, 8, 50 and 52% in HSE06-D3(BJ); 11, 10, 39 and 46% in rev-vdW-DF2; 43, 42, 41 and 53% in RPBE; 4, 5, 35 and 24% in ωB97M-V.", "Energies are electronic ones, extrapolated to no smearing, with no zero-point, thermal or entropy terms and no spin–orbit coupling. They hold for this slab and coverage, and the slab's size wasn't varied for this case.", "These are differences between minima. No barrier was calculated, nor any decomposition of the ligands, and each gas is the one written molecule, though some would condense or form larger ones."], "values": [{"quantity": "energy to take up the last ligand from its acid", "definition": "[the surface with 1 I on its Ni atom and 1 Cl fewer] + HI → [the surface with 2 I on its Ni atom and 2 Cl fewer] + HCl", "eV": {"r²SCAN+rVV10": -0.19, "HSE06-D3(BJ)": -0.18, "rev-vdW-DF2": -0.36, "RPBE": -0.09, "ωB97M-V": -0.06}, "agreement": "The 4 methods with dispersion agree on the sign, and span 0.30 eV, or 158% of r²SCAN+rVV10's value. RPBE, without dispersion, has the same sign as r²SCAN+rVV10."}, {"quantity": "energy for the atom to leave with its ligands", "definition": "[the surface with 2 I on its Ni atom and 2 Cl fewer] → [the surface without its Ni atom and 2 Cl] + NiI₂", "eV": {"r²SCAN+rVV10": 1.48, "HSE06-D3(BJ)": 1.53, "rev-vdW-DF2": 1.26, "RPBE": 0.08, "ωB97M-V": 1.43}, "agreement": "The 4 methods with dispersion agree on the sign, and span 0.27 eV, or 18% of r²SCAN+rVV10's value. RPBE, without dispersion, has the same sign as r²SCAN+rVV10."}, {"quantity": "energy for the atom to leave as its plain halide", "definition": "[the starting surface] → [the surface without its Ni atom and 2 Cl] + NiCl₂", "eV": {"r²SCAN+rVV10": 1.54, "HSE06-D3(BJ)": 1.44, "rev-vdW-DF2": 1.03, "ωB97M-V": 1.49}}, {"quantity": "energy of the whole removal from this site", "definition": "[the starting surface] + 2 HI → [the surface without its Ni atom and 2 Cl] + NiI₂ + 2 HCl", "eV": {"r²SCAN+rVV10": 1.04, "HSE06-D3(BJ)": 0.96, "rev-vdW-DF2": 0.49, "ωB97M-V": 1.12}}, {"quantity": "energy of the whole removal from the bulk crystal", "definition": "[one Ni atom's share of the bulk crystal] + 2 HI → NiI₂ + 2 HCl", "eV": {"r²SCAN+rVV10": 2.11, "HSE06-D3(BJ)": 2.08, "rev-vdW-DF2": 1.49, "RPBE": 0.32, "ωB97M-V": 2.25}, "agreement": "The 4 methods with dispersion agree on the sign, and span 0.76 eV, or 36% of r²SCAN+rVV10's value. RPBE, without dispersion, has the same sign as r²SCAN+rVV10."}], "notes": ["In 1 of the slabs the program warned of a lower magnetic state than the order that is kept.", "With 1 I, the Ni atom has moved 2.9 Å from its place in the rebuilt surface.", "With 2 I, the Ni atom has moved 3.6 Å from its place in the rebuilt surface.", "In rev-vdW-DF2 a slab has next to no gap where r²SCAN+rVV10 gives it one, so those values are less sure.", "HSE06-D3(BJ)'s values are less sure, since the program warned of the surface with 1 I on its Ni atom and 1 Cl fewer (dispersion reference change).", "rev-vdW-DF2's values are less sure, since the program warned of the surface with 1 I on its Ni atom and 1 Cl fewer (lower energy magnetic state).", "RPBE's values are less sure, since the program warned of the starting surface and the surface with 1 I on its Ni atom and 1 Cl fewer (lower energy magnetic state)."], "states": {"about": "All of these are r²SCAN+rVV10's, unless a key names another method. An atom's number is its place in the cell, and a bonded neighbour is any atom within about 1.3 times the sum of the covalent radii. Atoms' moments are Hirshfeld's. A slab's gap and edges are those of the whole thin slab at its k-points, surface states and underside included, so they aren't the material's own. Where a molecule has no bound empty level, its LUMO is a state of its box. The dipole is the whole cell's, and is positive where its positive end is on top. Numbers differ from state to state. Positions are those of the reacting atom, its ligands and their bonded neighbours, or of the atoms around a vacancy, with the vacuum along +z.", "each": [{"state": "the starting surface", "formula": "Ni₂₅Cl₅₀", "other_starts_relaxed_by_dft_lie_higher_by_eV": [0.07], "bonded_neighbours_Å": {"Ni73": "Cl74 2.17, Cl75 2.17, Cl66 2.31, Cl57 2.39"}, "bonds_that_tie_it_to_the_surface_Å": {"Ni73": [2.17, 2.17, 2.31, 2.39]}, "bader_charges_e": {"Ni73": 1.08}, "moments_muB": {"cell": 50.0, "Ni73": 1.66, "sizes on the other Ni": "1.59 to 1.62"}, "gap_eV": {"r²SCAN+rVV10": 1.29, "HSE06-D3(BJ)": 3.14}, "band_edges_from_the_vacuum_eV": {"r²SCAN+rVV10": {"highest_filled": -6.88, "lowest_empty": -5.59}, "HSE06-D3(BJ)": {"highest_filled": -7.68, "lowest_empty": -4.53}}, "dipole_e_Å": -0.1, "positions_Å": "Cl57 4.58 16.04 13.82; Cl66 2.78 13.38 14.08; Ni73 3.72 14.78 15.66; Cl74 5.49 13.60 16.13; Cl75 1.97 15.98 16.12"}, {"state": "the surface with 1 I on its Ni atom and 1 Cl fewer", "formula": "Ni₂₅ICl₄₉", "other_starts_relaxed_by_dft_lie_higher_by_eV": [0.0, 0.17, 0.18, 0.2], "bonded_neighbours_Å": {"Ni73": "Cl74 2.24, Cl66 2.42, Cl61 2.42, I75 2.42"}, "bonds_that_tie_it_to_the_surface_Å": {"Ni73": [2.24, 2.42, 2.42]}, "ligands'_bonds_to_metal_atoms_Å": ["I: I75–Ni73 2.42"], "rise_from_its_starting_place_Å": -0.3, "bader_charges_e": {"Ni73": 0.93, "I75": -0.38}, "moments_muB": {"cell": 50.0, "Ni73": 1.58, "I75": 0.27, "sizes on the other Ni": "1.58 to 1.63"}, "gap_eV": {"r²SCAN+rVV10": 1.36, "HSE06-D3(BJ)": 2.7}, "dipole_e_Å": -0.36}, {"state": "the surface with 2 I on its Ni atom and 2 Cl fewer", "formula": "Ni₂₅I₂Cl₄₈", "other_starts_relaxed_by_dft_lie_higher_by_eV": [0.03, 0.03, 0.06, 0.08], "bonded_neighbours_Å": {"Ni72": "Cl73 2.20, Cl58 2.40, I74 2.45, I75 2.61"}, "bonds_that_tie_it_to_the_surface_Å": {"Ni72": [2.2, 2.4]}, "ligands'_bonds_to_metal_atoms_Å": ["I: I74–Ni24 3.03, I74–Ni72 2.45", "I: I75–Ni23 2.74, I75–Ni24 2.70, I75–Ni72 2.61"], "rise_from_its_starting_place_Å": 0.03, "bader_charges_e": {"Ni72": 0.83, "I74": -0.34, "I75": -0.26, "sum over the ligands": -0.61}, "moments_muB": {"cell": 50.0, "Ni72": 1.53, "I74": 0.27, "I75": 0.33, "sizes on the other Ni": "1.54 to 1.62"}, "gap_eV": {"r²SCAN+rVV10": 1.31, "HSE06-D3(BJ)": 2.8}, "band_edges_from_the_vacuum_eV": {"r²SCAN+rVV10": {"highest_filled": -6.79, "lowest_empty": -5.48}, "HSE06-D3(BJ)": {"highest_filled": -7.42, "lowest_empty": -4.62}}, "positions_Å": "Ni23 4.84 13.80 13.80; Ni24 8.10 11.60 13.73; Cl58 7.49 14.06 13.75; Ni72 6.78 12.85 15.70; Cl73 5.04 14.12 16.14; I74 8.68 11.69 16.71; I75 5.48 11.16 14.19"}, {"state": "HI", "formula": "HI", "bonded_neighbours_Å": {"H1": "I2 1.61"}, "bader_charges_e": {"H1": -0.06, "I2": 0.06}}, {"state": "HCl", "formula": "HCl", "bonded_neighbours_Å": {"H1": "Cl2 1.28"}, "bader_charges_e": {"H1": 0.29, "Cl2": -0.29}}, {"state": "the surface without its Ni atom and 2 Cl", "formula": "Ni₂₄Cl₄₈", "other_starts_relaxed_by_dft_lie_higher_by_eV": [0.0], "bonded_neighbours_Å": {"Cl57": "Ni16 2.41, Ni22 2.41, Ni23 2.41", "Cl65": "Ni22 2.30, Ni23 2.30", "Ni22": "Cl64 2.30, Cl65 2.30, Cl46 2.32, Cl55 2.41, Cl57 2.41", "Ni23": "Cl60 2.30, Cl65 2.30, Cl48 2.32, Cl72 2.41, Cl57 2.41", "Cl72": "Ni19 2.41, Ni23 2.41, Ni24 2.41", "Ni24": "Cl60 2.30, Cl61 2.30, Cl58 2.32, Cl72 2.41, Cl59 2.41", "Ni19": "Cl53 2.38, Cl50 2.39, Cl51 2.39, Cl58 2.39, Cl48 2.39, Cl72 2.41"}, "moments_muB": {"cell": 48.0, "sizes on the other Ni": "1.59 to 1.62"}, "gap_eV": {"r²SCAN+rVV10": 1.77, "HSE06-D3(BJ)": 3.66}, "dipole_e_Å": -0.01, "positions_Å": "Ni19 12.09 2.51 11.15; Ni22 6.80 3.92 13.48; Ni23 9.66 1.99 13.48; Ni24 12.52 0.06 13.48; Cl57 9.17 4.35 13.55; Cl65 7.41 1.73 13.86; Cl72 12.03 2.42 13.55"}, {"state": "NiI₂", "formula": "NiI₂", "other_starts_relaxed_by_dft_lie_higher_by_eV": [0.69], "bonded_neighbours_Å": {"Ni1": "I2 2.36, I3 2.36"}, "bader_charges_e": {"Ni1": 0.65, "I2": -0.33, "I3": -0.33}, "moments_muB": {"molecule": 2.0, "Ni1": 1.46, "I2": 0.27, "I3": 0.27}, "homo_lumo_gap_eV": {"r²SCAN+rVV10": 1.61, "HSE06-D3(BJ)": 2.78}, "positions_Å": "Ni1 8.00 8.00 8.00; I2 8.12 9.96 9.31; I3 7.89 6.04 6.69"}, {"state": "NiCl₂", "formula": "NiCl₂", "bonded_neighbours_Å": {"Ni1": "Cl3 2.04, Cl2 2.04"}, "bader_charges_e": {"Ni1": 0.99, "Cl3": -0.49}, "moments_muB": {"molecule": 2.0, "Ni1": 1.55, "Cl2": 0.22, "Cl3": 0.22}}]}, "run_times": ["r²SCAN+rVV10 relaxation in our DFT code, with the learned potential PET-MAD choosing the steps, 15 runs (72 to 75 atoms): 136 to 1,123 s each on 16 vCPUs (AMD EPYC, Intel Xeon, Intel Xeon 6975P-C).", "r²SCAN+rVV10 single point in our DFT code, with a search for lower electronic states, 15 runs (72 to 75 atoms): 109 to 591 s each on 16 vCPUs (AMD EPYC, AMD EPYC 9755, Intel Xeon, Intel Xeon 6975P-C, Intel Xeon Platinum 8259CL).", "search for low forms with the learned potential PET-MAD and D3(BJ), 7 runs (72 to 75 atoms): 591 to 1,167 s each on 16 vCPUs (AMD EPYC, Intel Xeon).", "search for low forms with the learned potential PET-MAD and D3(BJ) (75 atoms): 799 s on 32 vCPUs (AMD EPYC).", "rev-vdW-DF2 single point in our DFT code, with a search for lower electronic states, 4 runs (72 to 75 atoms): 93 to 314 s each on 16 vCPUs (AMD EPYC, AMD EPYC 9755).", "RPBE single point in our DFT code, with a search for lower electronic states, 4 runs (72 to 75 atoms): 63 to 215 s each on 16 vCPUs (AMD EPYC, AMD EPYC 9755, Intel Xeon, Intel Xeon 6975P-C).", "HSE06-D3(BJ) single point in our DFT code, with a search for lower electronic states, 3 runs (75 atoms): 23 to 30 s each on one H100.", "ωB97M-V single point in our DFT code, with a search for lower electronic states, 3 runs (75 atoms): 65 to 84 s each on one H100.", "anneals by molecular dynamics, and relaxations with a learned potential, and not DFT, 4 runs (72 to 75 atoms): 84 to 115 s each on one shared H100.", "search for a molecule's low forms with the learned potential OrbMol-v2, 4 runs (2 to 3 atoms): 9 to 17 s each on 8 vCPUs (AMD EPYC).", "r²SCAN+rVV10 relaxation of a molecule in our DFT code, with the learned potential OrbMol-v2 choosing the steps, 5 runs (2 to 3 atoms): 12 to 181 s each on 16 vCPUs (AMD EPYC, Intel Xeon).", "r²SCAN+rVV10 single point of a molecule in our DFT code, with a search for lower electronic states, 4 runs (2 to 3 atoms): 37 to 731 s each on 8 vCPUs (AMD EPYC, Intel Xeon).", "rev-vdW-DF2 single point of a molecule in our DFT code, with a search for lower electronic states, 3 runs (2 to 3 atoms): 21 to 54 s each on 8 vCPUs (AMD EPYC).", "RPBE single point of a molecule in our DFT code, with a search for lower electronic states, 3 runs (2 to 3 atoms): 9 to 25 s each on 8 vCPUs (AMD EPYC).", "HSE06-D3(BJ) single point of a molecule in our DFT code, with a search for lower electronic states, 2 runs (2 atoms): 17 to 23 s each on 8 vCPUs (AMD EPYC).", "ωB97M-V single point of a molecule in our DFT code, with a search for lower electronic states, 2 runs (2 atoms): 60 to 90 s each on 8 vCPUs (AMD EPYC).", "HSE06-D3(BJ) single point in our DFT code, with a search for lower electronic states (72 atoms): 20 s on one H200.", "ωB97M-V single point in our DFT code, with a search for lower electronic states (72 atoms): 67 s on one H200.", "r²SCAN+rVV10 single point of a molecule in our DFT code, with a search for lower electronic states (3 atoms): 67 s on 16 vCPUs (AMD EPYC).", "rev-vdW-DF2 single point of a molecule in our DFT code, with a search for lower electronic states (3 atoms): 57 s on 16 vCPUs (Intel Xeon).", "RPBE single point of a molecule in our DFT code, with a search for lower electronic states (3 atoms): 50 s on 16 vCPUs (Intel Xeon).", "HSE06-D3(BJ) single point of a molecule in our DFT code, with a search for lower electronic states (3 atoms): 323 s on 16 vCPUs (AMD EPYC 9755).", "ωB97M-V single point of a molecule in our DFT code, with a search for lower electronic states (3 atoms): 145 s on 16 vCPUs (AMD EPYC).", "HSE06-D3(BJ) single point of a molecule in our DFT code, with a search for lower electronic states (3 atoms): 13 s on one H200.", "ωB97M-V single point of a molecule in our DFT code, with a search for lower electronic states (3 atoms): 22 s on one H200.", "r²SCAN+rVV10 single point of the bulk crystal in our DFT code, with a search for lower electronic states (3 atoms): 4 s on 16 vCPUs (AMD EPYC).", "rev-vdW-DF2 single point of the bulk crystal in our DFT code, with a search for lower electronic states (3 atoms): 5 s on 16 vCPUs (AMD EPYC).", "RPBE single point of the bulk crystal in our DFT code, with a search for lower electronic states (3 atoms): 4 s on 16 vCPUs (AMD EPYC).", "HSE06-D3(BJ) single point of the bulk crystal in our DFT code, with a search for lower electronic states (3 atoms): 46 s on 16 vCPUs (AMD EPYC).", "ωB97M-V single point of the bulk crystal in our DFT code, with a search for lower electronic states (3 atoms): 14 s on one H200."]}